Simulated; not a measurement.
{"formula": "Ba6SbB3S12", "space_group": "P2_1/c", "property": "relaxed structure and ground state", "method": {"name": "r²SCAN-L", "program": "VASP 6.6.1", "in_general": "The crystal is relaxed with density functional theory in VASP, a plane-wave PAW code, using r²SCAN-L, a meta-GGA functional that takes the density's Laplacian in place of the orbitals' kinetic energy, with spin. DFT starts from a learned potential's guess (PET-MAD or PET-OMat) where that lies near the starting structure, and from the starting structure too where the guess goes far. A few collinear magnetic orders are tried wherever a moment survives, and the relaxation keeps the starting symmetry unless such an order lowers it. All this is at 0 K, for perfectly ordered crystals, without zero-point energy, spin–orbit coupling, a Hubbard U or long-range dispersion forces. VASP gives the energies, forces and stresses, and our own optimiser moves the atoms and the cell, with the stress corrected for the finite cutoff. With moments it converges badly in VASP at these settings. In our tests on 16 small magnets a tenth of its runs failed, and only four crystals had a result after four or more hours on 16 CPUs. Four elements that it doesn't take here converged in it to energies that seem too low by over 0.1 eV per atom, and a compound could do the same.", "caveats": ["In our tests this functional took one or more elements, which it isn't run on, to energies that seem too low by over 0.1 eV per atom. A compound could do the same."]}, "values": {"volume_Å3_per_atom": 25.79, "density_g_per_cm3": 3.99, "formation_energy_eV_per_atom": -1.602, "band_gap_eV": 2.72, "least_direct_gap_eV": 2.72, "magnetic_order": "none"}, "structure": {"cell": {"a": 12.939, "b": 21.15, "c": 8.476, "beta": 101.94}, "sites": [["Ba", "4e", 0.0128, 0.1575, 0.3685], ["Ba", "4e", 0.1095, 0.632, 0.6615], ["Ba", "4e", 0.2639, 0.0821, 0.0577], ["Ba", "4e", 0.268, 0.012, 0.5521], ["Ba", "4e", 0.367, 0.6381, 0.4064], ["Ba", "4e", 0.487, 0.6662, 0.9708], ["Sb", "4e", 0.2592, 0.2466, 0.234], ["B", "4e", 0.0565, 0.0063, 0.7683], ["B", "4e", 0.238, 0.721, 0.0277], ["B", "4e", 0.472, 0.5312, 0.7341], ["S", "4e", 0.0788, 0.0181, 0.241], ["S", "4e", 0.0922, 0.0852, 0.7089], ["S", "4e", 0.1086, 0.2043, 0.0362], ["S", "4e", 0.1389, 0.7351, 0.3916], ["S", "4e", 0.1643, 0.5475, 0.3485], ["S", "4e", 0.2269, 0.6355, 0.0327], ["S", "4e", 0.2632, 0.1519, 0.4116], ["S", "4e", 0.3372, 0.5558, 0.7325], ["S", "4e", 0.3497, 0.7413, 0.6594], ["S", "4e", 0.4069, 0.2063, 0.1228], ["S", "4e", 0.4343, 0.4113, 0.3132], ["S", "4e", 0.4915, 0.5496, 0.2077]], "relaxed_in": "r²SCAN-L", "starting_structure": "a measured one from the Crystallography Open Database", "before_relaxation": {"space_group": "P2_1/c", "cell": {"a": 12.925, "b": 21.139, "c": 8.419, "beta": 101.74}, "sites": [["Ba", "4e", 0.0126, 0.159, 0.3737], ["Ba", "4e", 0.1091, 0.6313, 0.6559], ["Ba", "4e", 0.2638, 0.0829, 0.0563], ["Ba", "4e", 0.2687, 0.0124, 0.5466], ["Ba", "4e", 0.3694, 0.6373, 0.403], ["Ba", "4e", 0.4865, 0.667, 0.9672], ["Sb", "4e", 0.2602, 0.2471, 0.2368], ["B", "4e", 0.0562, 0.0051, 0.7679], ["B", "4e", 0.2359, 0.7206, 0.0245], ["B", "4e", 0.4715, 0.5309, 0.734], ["S", "4e", 0.0785, 0.0196, 0.2357], ["S", "4e", 0.0914, 0.0843, 0.7092], ["S", "4e", 0.1116, 0.2049, 0.0375], ["S", "4e", 0.1332, 0.7378, 0.3924], ["S", "4e", 0.1647, 0.5492, 0.3426], ["S", "4e", 0.2311, 0.6351, 0.0287], ["S", "4e", 0.2633, 0.1532, 0.4149], ["S", "4e", 0.3364, 0.5559, 0.7263], ["S", "4e", 0.3461, 0.7396, 0.6566], ["S", "4e", 0.4083, 0.2063, 0.1268], ["S", "4e", 0.4335, 0.4127, 0.3144], ["S", "4e", 0.4939, 0.5497, 0.2012]]}}, "measured": ["The calculation began from the structure of COD 4342932 (Li et al., Inorganic Chemistry, 2015, doi:10.1021/acs.inorgchem.5b00189)."], "notes_on_the_results": {"notes": ["Relaxed Ba₆SbB₃S₁₂: space group P2_1/c, 88 atoms in the primitive cell, 25.79 Å³ per atom, 3.99 g/cm³", "Neighbours: Ba1 has 9 S at 3.10 to 3.85 Å. Ba2 has 9 S (8 at 3.19 to 3.40 and 1 at 3.88 Å) [1 more S at 4.47 Å]. Ba3 and Ba6 have 9 S at 3.17 to 3.57 Å. Ba4 has 8 S at 3.16 to 3.35 Å. Ba5 has 9 S at 3.10 to 3.58 Å. Sb has 3 S (1 at 2.45, 1 at 2.46 and 1 at 2.50 Å) [SbS₃ trigonal pyramid]. B1, B2 and B3 have 3 S at 1.80 to 1.83 Å. S1, S2, S11 and S12 have 1 B at 1.81 to 1.83 Å and 4 Ba at 3.17 to 3.44 Å. S3, S7 and S10 have 1 Sb at 2.45 to 2.50 Å and 4 Ba at 3.19 to 3.54 Å. S4, S5 and S6 have 1 B at 1.80 to 1.82 Å and 5 Ba at 3.10 to 3.85 Å. S8 has 1 B at 1.82 Å and 5 Ba at 3.30 to 3.41 Å. S9 has 1 B at 1.82 Å and 5 Ba (4 at 3.10 to 3.28 and 1 at 3.88 Å). The shortest Ba–B distance is 3.47 Å and Ba–Sb 3.79 Å.", "Formation energy: −1.602 eV per atom, from bcc Ba (space group Im-3m), rhombohedral Sb (space group R-3m), α-rhombohedral B (space group R-3m) and orthorhombic S₈ (space group Fddd).", "Magnetism: no moments survive from a start with parallel spins.", "Band gap (r²SCAN-L): 2.72 eV, direct, at a point near k = (0.16, 0.01, −0.15). Here k is in the reciprocal axes of the conventional cell."]}, "run_times": {"this_calculation": ["The learned potential PET-MAD, first guess at the structure, which DFT may not use (88 atoms): 20 s on 4 vCPUs (AMD EPYC).", "VASP, r²SCAN-L single point (88 atoms, 4 k-points, spin-polarised, light settings): 83 min on 16 vCPUs (AMD EPYC).", "VASP, r²SCAN-L single point (88 atoms, 12 k-points): 94 min on 32 vCPUs (AMD EPYC).", "The learned potential PET-OMat, finite-difference Hessian to precondition DFT's relaxation (88 atoms): 60 s on 4 vCPUs (AMD EPYC).", "VASP, r²SCAN-L relaxation (88 atoms, 4 k-points, 3 steps): 94 min on 32 vCPUs (AMD EPYC).", "VASP, r²SCAN-L single point with band energies (88 atoms, 6 k-points, bands at 88 k-points): 8.9 h on 32 vCPUs (AMD EPYC).", "Together these used 406 vCPU-hours."]}}